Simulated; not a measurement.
{"formula": "Li2ZnGeO4", "space_group": "Pc", "property": "Bader charges", "method": {"name": "r²SCAN, with Bader's analysis of the density", "program": "our DFT code", "known_error": "In our tests on over 100 crystals, our DFT code's and VASP's mean charges of an element differed by 0.01 e in the median, and by about 0.3 e at most, in perchlorates, where our DFT code's match a calculation with all the electrons."}, "notes": ["A Bader charge is not an oxidation state: in a salt it's usually smaller, and in an alloy it also counts how the atoms share the space.", "Our own script averages the atoms' charges, and gives any maximum of the density on a bond between two like atoms of a non-metal or metalloid to those atoms.", "The remaining notes are on the crystal's structure and ground state.", "The gap in r²SCAN is typically 20 to 30% too narrow, by our tests."], "values": {"mean_charges_e": {"Li": 0.9, "Zn": 1.3, "Ge": 2.42, "O": -1.38}, "mean_basin_volumes_Å3": {"Li": 3.0, "Zn": 10.6, "Ge": 7.8, "O": 15.4}}, "structure": {"cell": {"a": 5.028, "b": 5.421, "c": 8.069, "beta": 128.33}, "sites": [["Li", "2a", 0, 0.164, 0], ["Li", "2a", 0.2512, 0.3282, 0.7515], ["Zn", "2a", 0.7462, 0.3343, 0.2477], ["Ge", "2a", 0.4946, 0.1682, 0.5003], ["O", "2a", 0.1436, 0.1751, 0.4997], ["O", "2a", 0.3778, 0.3221, 0.2711], ["O", "2a", 0.6083, 0.1386, 0.0005], ["O", "2a", 0.8375, 0.3211, 0.7289]], "relaxed_in": "r²SCAN", "starting_structure": "a calculated one from the Materials Project"}, "ground_state": {"method": "r²SCAN", "program": "our DFT code", "energy_above_hull_meV_per_atom": 0, "magnetic_order": "none"}, "run_times": {"this_property": ["Our DFT code, r²SCAN single point with Bader charges (16 atoms, 240 k-points): 11 s on 16 vCPUs (AMD EPYC)."]}}